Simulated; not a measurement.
{"formula": "RbNa4Br5", "space_group": "C2/m", "property": "relaxed structure and formation energy", "method": {"name": "r²SCAN+rVV10", "program": "dft"}, "notes": ["A learned potential took the relaxation's first steps, and DFT finished it. No distortion of lower symmetry was looked for, except any that an order of spins or orbitals brings, so the crystal may be unstable against one.", "The hull is built from a list of measured and predicted phases of these elements, in the same method. Most of those were relaxed by a learned potential and then loosely by DFT, which in a few left the potential's cell as it was.", "A label such as Na1 counts that element's sites, in the structure's order.", "The formation energy is relative to bcc Rb, bcc Na and solid Br₂.", "Our list of phases has no other structure of this formula, so none was compared.", "The gap of a halide in r²SCAN+rVV10 is typically 25 to 35% too narrow, by our tests."], "values": {"formation_energy_eV_per_atom": -1.808, "energy_above_hull_meV_per_atom": 29, "cohesive_energy_eV_per_atom": 3.09, "band_gap_eV": 4.79, "gap_is_direct": true, "least_direct_gap_eV": 4.79, "density_g_per_cm3": 3.37, "volume_Å3_per_atom": 28.47, "magnetic_order": "none", "dimensions_of_bonding": 3, "is_polar": false, "nearest_neighbours_Å": {"Na–Br": 2.9, "Rb–Br": 3.25}, "neighbours": {"Rb": "6 Br (2 at 3.25 and 4 at 3.29 Å) [RbBr₆ octahedron, angles 81 to 99°]", "Na1": "6 Br at 2.90 to 3.23 Å [NaBr₆ octahedron, uneven bonds, angles 83 to 98°]", "Na2": "6 Br at 2.93 to 3.05 Å [NaBr₆ octahedron, angles 85 to 96°]", "Br1": "6 Na at 2.99 Å", "Br2": "5 Na (1 at 2.93, 2 at 3.01 and 2 at 3.05 Å) and 1 Rb at 3.25 Å", "Br3": "4 Na (2 at 2.90, 1 at 3.02 and 1 at 3.23 Å) and 2 Rb at 3.29 Å"}, "lowest_mixture_of_other_formulas": [{"formula": "NaBr", "space_group": "Fm-3m", "share_of_atoms": 0.8, "formation_energy_eV_per_atom": -1.8, "structure_is_from": "the Materials Project"}, {"formula": "RbBr", "space_group": "Pm-3m", "share_of_atoms": 0.2, "formation_energy_eV_per_atom": -1.985, "structure_is_from": "the Materials Project"}], "energy_above_that_mixture_meV_per_atom": 29}, "structure": {"cell": {"a": 14.291, "b": 4.273, "c": 10.713, "beta": 119.5}, "sites": [["Rb", "2a", 0, 0, 0], ["Na", "4i", 0.2007, 0, 0.7861], ["Na", "4i", 0.4052, 0, 0.5987], ["Br", "2c", 0, 0, 0.5], ["Br", "4i", 0.2076, 0, 0.3204], ["Br", "4i", 0.3869, 0, 0.1187]], "relaxed_in": "r²SCAN+rVV10", "before_relaxation": {"source": "a calculated one from the Alexandria database", "space_group": "C2/m", "cell": {"a": 14.603, "b": 4.374, "c": 10.966, "beta": 119.14}, "sites": [["Rb", "2a", 0, 0, 0], ["Na", "4i", 0.1973, 0, 0.7831], ["Na", "4i", 0.4026, 0, 0.5956], ["Br", "2c", 0, 0, 0.5], ["Br", "4i", 0.2075, 0, 0.3188], ["Br", "4i", 0.3889, 0, 0.1214]]}}, "notes_on_the_results": {"notes": ["Through its 6 Br, Na1 shares edges with 9 Na, and corners with 4 Na (Na–Br–Na 167 to 180°). Through its 6 Br, Na2 shares edges with 10 Na, and corners with 5 Na (Na–Br–Na 167 to 180°). That count leaves out Rb.", "The RbBr in the mixture lies 3 meV per atom below its usual form, which is in space group Fm-3m (COD 9009737).", "The relaxed crystal is itself among the listed phases, one from Alexandria.", "No moments survive from a start with parallel spins.", "The band gap is direct, at Γ."], "on_the_method": {"known_error": "On compounds with a large volume per atom in our tests, it missed measured formation enthalpies by 0.06 eV per atom and volumes by 1.7% on average. Its competing phases and elements may have used any of our builds. Put on one zero, their energies agreed within 0.13 meV per atom in nine of ten, but about one magnetic run in fifty ended in another state."}}, "run_times": {"relaxation_and_ground_state": ["The learned potential PET-MAD, first guess at the structure, which DFT may not use (10 atoms): 13 s on 4 vCPUs (AMD EPYC).", "r²SCAN+rVV10 single point (10 atoms, 36 k-points, spin-polarised): 6 s on 4 vCPUs (AMD EPYC).", "r²SCAN+rVV10 single point (10 atoms, 144 k-points): 12 s on 16 vCPUs (Intel Xeon).", "r²SCAN+rVV10 relaxation (10 atoms, 36 k-points, 4 steps): 4 s on 16 vCPUs (AMD EPYC).", "r²SCAN+rVV10 single point with band energies (10 atoms, 36 k-points, bands at 86 k-points): 4 s on 16 vCPUs (AMD EPYC).", "r²SCAN+rVV10 single point with band energies (10 atoms, 36 k-points, bands at 5 k-points): 4 s on 4 vCPUs (AMD EPYC).", "Together these used 6.9 vCPU-minutes."]}}